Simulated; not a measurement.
{"material": "amorphous Zr₀.₉Be₀.₁O₁.₉ on GaN", "family": "amorphous insulators on GaN and silicon carbide", "design": {"channel": "GaN", "host": "Zr", "guest": "Be", "share": 0.1, "nitrogen": 0}, "what": "one periodic stack of amorphous Zr₀.₉Be₀.₁O₁.₉ and GaN(0001), with two interfaces", "formula": "Be4Ga120Zr33H18N120O79", "method": "Quenched from the melt with the learned potential PET-MAD, and partly relaxed in r²SCAN with the channel's inner planes held. The barriers use this stack's line-up, HSE06 edges for the channel, and dielectric-dependent PBE0 edges for the vibrating glass. The channel is two mirrored halves, whose backs are capped with hydrogen and face each other across a gap.", "check_against_measurements": {"summary": "Barriers for holes were compared with 18 photoemission values from three groups, mostly of simple oxides on GaN. A change of insulator within one group's values was 0.63 eV off, against 1.03 eV for predicting no change, but among the metal oxides alone it was hardly better than predicting no change. Barriers for electrons failed the same check (1.6 eV off, no better than no change), and oxynitrides, the interface's own dipole and the other properties are unchecked.", "properties": {"barrier for holes": {"bar": "missed, with an error in a change of 0.63 eV, where 0.5 was allowed and predicting no change gives 1.03", "least_change_taken_as_resolved": "0.65 eV"}}, "failed": {"barrier for electrons": "an error in a change of 1.63 eV, against a bar of 0.50 and 1.60 for predicting no change"}}, "known_limit": "Against 12 measured cases on GaN and SiC, ten of this method's conduction edges were within about 0.8 eV, as often high as low. MgO's was about 3 eV too low, and that of an oxide of Al and Ti 1.5 eV too high. So a change in the barrier for electrons between insulators was no better than predicting none.", "caveats": ["By our own rule, a cell is partly crystallised if its cations' strongest Bragg peak is over half a perfect crystal's. Glassy ones have 0.15 to 0.4 of it, and some lie between.", "The hybrid's gaps of these glasses can miss those of real films by about 2 eV either way. Silica's is 9.9 eV against a measured 8.9 (Afanas'ev and Stesmans, 2000), and MgO's barriers on GaN are 2.3 eV for holes and 0.1 for electrons, against a measured 1.2 and 2.8 (Supardan and colleagues, 2019)."], "against_photoemission": "This very pair wasn't compared. In the check's ZrO₂ on GaN, the insulator's conduction edge over the channel's valence edge is 0.32 eV below one group's measured value, and the barrier for holes is 0.75 eV above one group's measured value. This design may miss by another amount.", "quench_ps": 13.8, "partly_crystallised": false, "strongest_bragg_peak_of_the_cations": 0.375, "barriers_ev": {"electrons": 1.461, "holes": 0.99}, "r2scan_gap_at_one_k_point_ev": 2.424, "largest_force_left_ev_angstrom": 0.142, "structure_from_learned_potential": {"lattice_angstrom": [[9.567, 5.524, 0.0], [-9.567, 5.524, 0.0], [0.0, 0.0, 44.37]], "sites_fractional": [["Ga", 0.001, 0.5037, 0.6346], ["Ga", 0.1724, 0.834, 0.6314], ["Ga", 0.0031, 0.0044, 0.6328], ["Ga", 0.171, 0.3407, 0.6312], ["Ga", 0.3409, 0.6679, 0.6321], ["Ga", 0.3388, 0.166, 0.632], ["Ga", 0.5013, 0.498, 0.6303], ["Ga", 0.674, 0.8343, 0.6307], ["Ga", 0.5036, 0.001, 0.6314], ["Ga", 0.6714, 0.3353, 0.6312], ["Ga", 0.8417, 0.6744, 0.633], ["Ga", 0.8382, 0.1727, 0.6343], ["N", 0.1707, 0.6652, 0.6187], ["N", 0.3369, 0.9995, 0.617], ["N", 0.1718, 0.1705, 0.6191], ["N", 0.3376, 0.5021, 0.6164], ["N", 0.5064, 0.8355, 0.6174], ["N", 0.5036, 0.3321, 0.6169], ["N", 0.6713, 0.6657, 0.618], ["N", 0.8379, 0.0063, 0.6181], ["N", 0.6709, 0.1677, 0.6182], ["N", 0.8369, 0.5056, 0.6182], ["N", 0.0076, 0.8405, 0.6178], ["N", 0.0017, 0.3386, 0.6183], ["Ga", 0.1668, 0.6655, 0.5743], ["Ga", 0.3337, 0.9998, 0.5735], ["Ga", 0.1674, 0.167, 0.5743], ["Ga", 0.3335, 0.5002, 0.5731], ["Ga", 0.5004, 0.8334, 0.5736], ["Ga", 0.5005, 0.3328, 0.5734], ["Ga", 0.6675, 0.6664, 0.5737], ["Ga", 0.8342, 0.0017, 0.574], ["Ga", 0.6677, 0.1666, 0.5741], ["Ga", 0.8343, 0.5011, 0.5742], ["Ga", 0.001, 0.8345, 0.5739], ["Ga", 0.9996, 0.3342, 0.5743], ["N", 0.0, 0.5, 0.5594], ["N", 0.1667, 0.8333, 0.5594], ["N", 0.0, 0.0, 0.5594], ["N", 0.1667, 0.3333, 0.5594], ["N", 0.3333, 0.6667, 0.5594], ["N", 0.3333, 0.1667, 0.5594], ["N", 0.5, 0.5, 0.5594], ["N", 0.6667, 0.8333, 0.5594], ["N", 0.5, 0.0, 0.5594], ["N", 0.6667, 0.3333, 0.5594], ["N", 0.8333, 0.6667, 0.5594], ["N", 0.8333, 0.1667, 0.5594], ["Ga", 0.0, 0.5, 0.5153], ["Ga", 0.1667, 0.8333, 0.5153], ["Ga", 0.0, 0.0, 0.5153], ["Ga", 0.1667, 0.3333, 0.5153], ["Ga", 0.3333, 0.6667, 0.5153], ["Ga", 0.3333, 0.1667, 0.5153], ["Ga", 0.5, 0.5, 0.5153], ["Ga", 0.6667, 0.8333, 0.5153], ["Ga", 0.5, 0.0, 0.5153], ["Ga", 0.6667, 0.3333, 0.5153], ["Ga", 0.8333, 0.6667, 0.5153], ["Ga", 0.8333, 0.1667, 0.5153], ["N", 0.1667, 0.6667, 0.5009], ["N", 0.3333, 1.0, 0.5009], ["N", 0.1667, 0.1667, 0.5009], ["N", 0.3333, 0.5, 0.5009], ["N", 0.5, 0.8333, 0.5009], ["N", 0.5, 0.3333, 0.5009], ["N", 0.6667, 0.6667, 0.5009], ["N", 0.8333, 1.0, 0.5009], ["N", 0.6667, 0.1667, 0.5009], ["N", 0.8333, 0.5, 0.5009], ["N", 0.0, 0.8333, 0.5009], ["N", 1.0, 0.3333, 0.5009], ["Ga", 0.1667, 0.6667, 0.4568], ["Ga", 0.3333, 1.0, 0.4568], ["Ga", 0.1667, 0.1667, 0.4568], ["Ga", 0.3333, 0.5, 0.4568], ["Ga", 0.5, 0.8333, 0.4568], ["Ga", 0.5, 0.3333, 0.4568], ["Ga", 0.6667, 0.6667, 0.4568], ["Ga", 0.8333, 1.0, 0.4568], ["Ga", 0.6667, 0.1667, 0.4568], ["Ga", 0.8333, 0.5, 0.4568], ["Ga", 0.0, 0.8333, 0.4568], ["Ga", 1.0, 0.3333, 0.4568], ["N", 0.0, 0.5, 0.4423], ["N", 0.1667, 0.8333, 0.4423], ["N", 0.0, 0.0, 0.4423], ["N", 0.1667, 0.3333, 0.4423], ["N", 0.3333, 0.6667, 0.4423], ["N", 0.3333, 0.1667, 0.4423], ["N", 0.5, 0.5, 0.4423], ["N", 0.6667, 0.8333, 0.4423], ["N", 0.5, 0.0, 0.4423], ["N", 0.6667, 0.3333, 0.4423], ["N", 0.8333, 0.6667, 0.4423], ["N", 0.8333, 0.1667, 0.4423], ["Ga", 0.0, 0.5, 0.3982], ["Ga", 0.1667, 0.8333, 0.3982], ["Ga", 0.0, 0.0, 0.3982], ["Ga", 0.1667, 0.3333, 0.3982], ["Ga", 0.3333, 0.6667, 0.3982], ["Ga", 0.3333, 0.1667, 0.3982], ["Ga", 0.5, 0.5, 0.3982], ["Ga", 0.6667, 0.8333, 0.3982], ["Ga", 0.5, 0.0, 0.3982], ["Ga", 0.6667, 0.3333, 0.3982], ["Ga", 0.8333, 0.6667, 0.3982], ["Ga", 0.8333, 0.1667, 0.3982], ["N", 0.1667, 0.6667, 0.3838], ["N", 0.3333, 1.0, 0.3838], ["N", 0.1667, 0.1667, 0.3838], ["N", 0.3333, 0.5, 0.3838], ["N", 0.5, 0.8333, 0.3838], ["N", 0.5, 0.3333, 0.3838], ["N", 0.6667, 0.6667, 0.3838], ["N", 0.8333, 1.0, 0.3838], ["N", 0.6667, 0.1667, 0.3838], ["N", 0.8333, 0.5, 0.3838], ["N", 0.0, 0.8333, 0.3838], ["N", 1.0, 0.3333, 0.3838], ["H", 0.3333, 1.0, 0.3608], ["H", 0.1667, 0.1667, 0.3608], ["H", 0.3333, 0.5, 0.3608], ["H", 0.5, 0.8333, 0.3608], ["H", 0.6667, 0.6667, 0.3608], ["H", 0.6667, 0.1667, 0.3608], ["H", 0.8333, 0.5, 0.3608], ["H", 0.0, 0.8333, 0.3608], ["H", 1.0, 0.3333, 0.3608], ["Ga", 0.0047, 0.5057, 0.0006], ["Ga", 0.1612, 0.8351, 0.0027], ["Ga", 0.9964, 0.001, 0.9997], ["Ga", 0.1668, 0.3333, 0.0001], ["Ga", 0.3337, 0.6634, 0.0028], ["Ga", 0.3335, 0.1664, 0.0007], ["Ga", 0.4993, 0.4979, 0.0006], ["Ga", 0.6688, 0.8317, 0.9988], ["Ga", 0.4889, 0.9899, 0.9962], ["Ga", 0.6718, 0.3357, 0.9995], ["Ga", 0.8294, 0.6634, 0.0008], ["Ga", 0.832, 0.1673, 0.999], ["N", 0.1695, 0.6716, 0.0156], ["N", 0.3322, 0.0, 0.0146], ["N", 0.1663, 0.1658, 0.0143], ["N", 0.333, 0.4964, 0.0155], ["N", 0.5019, 0.8331, 0.0134], ["N", 0.5017, 0.3314, 0.0141], ["N", 0.6636, 0.6638, 0.015], ["N", 0.8318, 0.0011, 0.0142], ["N", 0.6598, 0.1608, 0.0117], ["N", 0.8356, 0.4999, 0.0152], ["N", 0.9934, 0.8335, 0.0149], ["N", 0.0001, 0.3357, 0.014], ["Ga", 0.1667, 0.667, 0.0592], ["Ga", 0.3344, 0.0004, 0.0585], ["Ga", 0.1667, 0.1665, 0.0584], ["Ga", 0.3333, 0.499, 0.059], ["Ga", 0.5012, 0.8344, 0.0579], ["Ga", 0.5005, 0.3332, 0.0583], ["Ga", 0.6662, 0.6665, 0.0585], ["Ga", 0.8331, 0.0001, 0.0581], ["Ga", 0.6654, 0.1655, 0.0571], ["Ga", 0.8337, 0.4999, 0.0587], ["Ga", 0.9985, 0.8335, 0.0588], ["Ga", 0.9999, 0.3336, 0.0581], ["N", 0.0, 0.5, 0.073], ["N", 0.1667, 0.8333, 0.073], ["N", 0.0, 0.0, 0.073], ["N", 0.1667, 0.3333, 0.073], ["N", 0.3333, 0.6667, 0.073], ["N", 0.3333, 0.1667, 0.073], ["N", 0.5, 0.5, 0.073], ["N", 0.6667, 0.8333, 0.073], ["N", 0.5, 0.0, 0.073], ["N", 0.6667, 0.3333, 0.073], ["N", 0.8333, 0.6667, 0.073], ["N", 0.8333, 0.1667, 0.073], ["Ga", 0.0, 0.5, 0.1171], ["Ga", 0.1667, 0.8333, 0.1171], ["Ga", 0.0, 0.0, 0.1171], ["Ga", 0.1667, 0.3333, 0.1171], ["Ga", 0.3333, 0.6667, 0.1171], ["Ga", 0.3333, 0.1667, 0.1171], ["Ga", 0.5, 0.5, 0.1171], ["Ga", 0.6667, 0.8333, 0.1171], ["Ga", 0.5, 0.0, 0.1171], ["Ga", 0.6667, 0.3333, 0.1171], ["Ga", 0.8333, 0.6667, 0.1171], ["Ga", 0.8333, 0.1667, 0.1171], ["N", 0.1667, 0.6667, 0.1315], ["N", 0.3333, 1.0, 0.1315], ["N", 0.1667, 0.1667, 0.1315], ["N", 0.3333, 0.5, 0.1315], ["N", 0.5, 0.8333, 0.1315], ["N", 0.5, 0.3333, 0.1315], ["N", 0.6667, 0.6667, 0.1315], ["N", 0.8333, 1.0, 0.1315], ["N", 0.6667, 0.1667, 0.1315], ["N", 0.8333, 0.5, 0.1315], ["N", 0.0, 0.8333, 0.1315], ["N", 1.0, 0.3333, 0.1315], ["Ga", 0.1667, 0.6667, 0.1756], ["Ga", 0.3333, 1.0, 0.1756], ["Ga", 0.1667, 0.1667, 0.1756], ["Ga", 0.3333, 0.5, 0.1756], ["Ga", 0.5, 0.8333, 0.1756], ["Ga", 0.5, 0.3333, 0.1756], ["Ga", 0.6667, 0.6667, 0.1756], ["Ga", 0.8333, 1.0, 0.1756], ["Ga", 0.6667, 0.1667, 0.1756], ["Ga", 0.8333, 0.5, 0.1756], ["Ga", 0.0, 0.8333, 0.1756], ["Ga", 1.0, 0.3333, 0.1756], ["N", 0.0, 0.5, 0.19], ["N", 0.1667, 0.8333, 0.19], ["N", 0.0, 0.0, 0.19], ["N", 0.1667, 0.3333, 0.19], ["N", 0.3333, 0.6667, 0.19], ["N", 0.3333, 0.1667, 0.19], ["N", 0.5, 0.5, 0.19], ["N", 0.6667, 0.8333, 0.19], ["N", 0.5, 0.0, 0.19], ["N", 0.6667, 0.3333, 0.19], ["N", 0.8333, 0.6667, 0.19], ["N", 0.8333, 0.1667, 0.19], ["Ga", 0.0, 0.5, 0.2341], ["Ga", 0.1667, 0.8333, 0.2341], ["Ga", 0.0, 0.0, 0.2341], ["Ga", 0.1667, 0.3333, 0.2341], ["Ga", 0.3333, 0.6667, 0.2341], ["Ga", 0.3333, 0.1667, 0.2341], ["Ga", 0.5, 0.5, 0.2341], ["Ga", 0.6667, 0.8333, 0.2341], ["Ga", 0.5, 0.0, 0.2341], ["Ga", 0.6667, 0.3333, 0.2341], ["Ga", 0.8333, 0.6667, 0.2341], ["Ga", 0.8333, 0.1667, 0.2341], ["N", 0.1667, 0.6667, 0.2486], ["N", 0.3333, 1.0, 0.2486], ["N", 0.1667, 0.1667, 0.2486], ["N", 0.3333, 0.5, 0.2486], ["N", 0.5, 0.8333, 0.2486], ["N", 0.5, 0.3333, 0.2486], ["N", 0.6667, 0.6667, 0.2486], ["N", 0.8333, 1.0, 0.2486], ["N", 0.6667, 0.1667, 0.2486], ["N", 0.8333, 0.5, 0.2486], ["N", 0.0, 0.8333, 0.2486], ["N", 1.0, 0.3333, 0.2486], ["H", 0.3333, 1.0, 0.2716], ["H", 0.1667, 0.1667, 0.2716], ["H", 0.3333, 0.5, 0.2716], ["H", 0.5, 0.8333, 0.2716], ["H", 0.6667, 0.6667, 0.2716], ["H", 0.6667, 0.1667, 0.2716], ["H", 0.8333, 0.5, 0.2716], ["H", 0.0, 0.8333, 0.2716], ["H", 1.0, 0.3333, 0.2716], ["O", 0.3277, 0.6748, 0.9059], ["Zr", 0.0612, 0.7689, 0.8743], ["Zr", 0.3433, 0.4936, 0.7018], ["Zr", 0.8694, 0.5299, 0.9306], ["Zr", 0.7988, 0.5522, 0.7622], ["O", 0.7619, 0.6898, 0.7865], ["O", 0.8539, 0.178, 0.9581], ["O", 0.4687, 0.444, 0.7286], ["O", 0.1846, 0.8238, 0.6733], ["O", 0.0885, 0.983, 0.7906], ["O", 0.1368, 0.3804, 0.9046], ["O", 0.3194, 0.7722, 0.7959], ["O", 0.442, 0.5665, 0.7806], ["O", 0.7888, 0.8692, 0.8243], ["O", 0.4798, 0.4742, 0.9588], ["Zr", 0.2176, 0.271, 0.8716], ["O", 0.9857, 0.0207, 0.6747], ["O", 0.1358, 0.5034, 0.7799], ["Zr", 0.1697, 0.0109, 0.9343], ["O", 0.5569, 0.9671, 0.9026], ["O", 0.225, 0.551, 0.7281], ["O", 0.6925, 0.8182, 0.9586], ["O", 0.8925, 0.2052, 0.7906], ["Zr", 0.5124, 0.3275, 0.9326], ["Zr", 0.8487, 0.8684, 0.7048], ["O", 0.1546, 0.9115, 0.725], ["O", 0.9724, 0.519, 0.6759], ["O", 0.5793, 0.4195, 0.7769], ["O", 0.3656, 0.1236, 0.7817], ["Zr", 0.6901, 0.1692, 0.8816], ["Zr", 0.5372, 0.8411, 0.6971], ["O", 0.6047, 0.0915, 0.7889], ["O", 0.5426, 0.1734, 0.9141], ["Be", 0.0746, 0.4726, 0.7436], ["O", 0.1383, 0.8344, 0.8287], ["O", 0.9647, 0.5362, 0.7332], ["Zr", 0.5738, 0.235, 0.7651], ["O", 0.1709, 0.3314, 0.9582], ["Zr", 0.3314, 0.5008, 0.9306], ["O", 0.4218, 0.1611, 0.7283], ["Zr", 0.9436, 0.8147, 0.8124], ["O", 0.3076, 0.632, 0.9616], ["Zr", 0.7383, 0.0541, 0.7623], ["O", 0.6517, 0.281, 0.8511], ["O", 0.8154, 0.6466, 0.9596], ["Zr", 0.8691, 0.0001, 0.8607], ["Zr", 0.053, 0.4593, 0.8733], ["O", 0.4917, 0.9757, 0.6732], ["Zr", 0.8313, 0.3452, 0.7051], ["O", 0.9806, 0.3151, 0.7289], ["Zr", 0.9985, 0.1907, 0.9317], ["O", 0.8611, 0.2075, 0.676], ["O", 0.336, 0.16, 0.9571], ["Zr", 0.7243, 0.7157, 0.9271], ["O", 0.3657, 0.1504, 0.6729], ["O", 0.0383, 0.1657, 0.8412], ["O", 0.0246, 0.553, 0.9599], ["O", 0.317, 0.2063, 0.8472], ["Be", 0.8591, 0.3231, 0.8027], ["O", 0.992, 0.9026, 0.8575], ["O", 0.4997, 0.753, 0.8416], ["O", 0.2059, 0.4238, 0.8466], ["Zr", 0.0156, 0.7013, 0.7023], ["Zr", 0.3363, 0.9787, 0.7019], ["O", 0.4093, 0.0009, 0.8394], ["Zr", 0.5143, 0.9289, 0.8188], ["O", 0.9057, 0.7184, 0.907], ["O", 0.7214, 0.9373, 0.7242], ["O", 0.6921, 0.8297, 0.6724], ["O", 0.5899, 0.854, 0.7815], ["Zr", 0.1905, 0.1066, 0.7515], ["O", 0.669, 0.4867, 0.907], ["Zr", 0.3684, 0.6881, 0.7592], ["O", 0.9703, 0.411, 0.8284], ["Zr", 0.0995, 0.3149, 0.8065], ["O", 0.4307, 0.9406, 0.9559], ["O", 0.473, 0.4582, 0.6711], ["O", 0.8661, 0.7185, 0.7292], ["O", 0.874, 0.1585, 0.8923], ["Zr", 0.2216, 0.7313, 0.9372], ["Be", 0.5015, 0.0248, 0.9274], ["O", 0.2171, 0.8956, 0.9052], ["O", 0.5255, 0.6294, 0.9105], ["O", 0.8831, 0.7248, 0.6737], ["Zr", 0.7078, 0.475, 0.861], ["O", 0.5997, 0.551, 0.8419], ["Zr", 0.512, 0.3288, 0.6979], ["O", 0.9813, 0.6688, 0.7866], ["O", 0.3858, 0.6668, 0.6723], ["O", 0.4905, 0.6802, 0.7248], ["O", 0.1457, 0.8459, 0.961], ["O", 0.1702, 0.3651, 0.6725], ["Zr", 0.0341, 0.2023, 0.701], ["O", 0.8468, 0.3888, 0.893], ["O", 0.7808, 0.3753, 0.7837], ["O", 0.6915, 0.1683, 0.735], ["Zr", 0.5256, 0.7858, 0.8865], ["O", 0.894, 0.6216, 0.8457], ["O", 0.7409, 0.8529, 0.8927], ["Zr", 0.6018, 0.6825, 0.811], ["O", 0.098, 0.1049, 0.9025], ["O", 0.2236, 0.2575, 0.7179], ["Be", 0.4823, 0.4667, 0.7627], ["O", 0.0145, 0.0247, 0.9573], ["O", 0.6877, 0.3941, 0.7275], ["Zr", 0.1163, 0.6385, 0.8106], ["O", 0.4041, 0.8654, 0.7285], ["O", 0.1564, 0.6497, 0.8555], ["O", 0.6727, 0.3305, 0.673], ["O", 0.9842, 0.0397, 0.7338], ["O", 0.6882, 0.3664, 0.958], ["O", 0.3647, 0.348, 0.9065], ["Zr", 0.2741, 0.0476, 0.8207], ["O", 0.6888, 0.0294, 0.8493], ["O", 0.2003, 0.2577, 0.7798], ["O", 0.0629, 0.6133, 0.9063]]}, "structure_after_r2scan": {"lattice_angstrom": [[9.567, 5.524, 0.0], [-9.567, 5.524, 0.0], [0.0, 0.0, 44.37]], "sites_fractional": [["Ga", 0.999, 0.5011, 0.6347], ["Ga", 0.1703, 0.8313, 0.6318], ["Ga", 0.0012, 0.0023, 0.6329], ["Ga", 0.169, 0.3384, 0.6313], ["Ga", 0.3392, 0.6655, 0.6323], ["Ga", 0.337, 0.1635, 0.6322], ["Ga", 0.4994, 0.4956, 0.6308], ["Ga", 0.6723, 0.8324, 0.6309], ["Ga", 0.5016, 0.9984, 0.6318], ["Ga", 0.6694, 0.3331, 0.6316], ["Ga", 0.8398, 0.672, 0.6331], ["Ga", 0.8362, 0.1704, 0.6342], ["N", 0.1692, 0.6631, 0.6189], ["N", 0.3351, 0.997, 0.6173], ["N", 0.1702, 0.1686, 0.6191], ["N", 0.3362, 0.5, 0.6166], ["N", 0.5047, 0.8332, 0.6175], ["N", 0.5019, 0.3301, 0.6171], ["N", 0.6694, 0.6636, 0.6182], ["N", 0.8362, 0.0041, 0.6181], ["N", 0.6689, 0.1655, 0.6184], ["N", 0.8352, 0.5033, 0.6183], ["N", 0.006, 0.8384, 0.6179], ["N", 0.0, 0.3364, 0.6183], ["Ga", 0.1666, 0.6654, 0.5744], ["Ga", 0.3335, 0.9996, 0.5736], ["Ga", 0.1672, 0.1669, 0.5744], ["Ga", 0.3335, 0.5002, 0.5733], ["Ga", 0.5004, 0.8333, 0.5738], ["Ga", 0.5003, 0.3327, 0.5736], ["Ga", 0.6673, 0.666, 0.5739], ["Ga", 0.834, 0.0015, 0.5741], ["Ga", 0.6673, 0.1663, 0.5742], ["Ga", 0.8339, 0.5009, 0.5743], ["Ga", 0.0009, 0.8343, 0.574], ["Ga", 0.9995, 0.3341, 0.5743], ["N", 0.0, 0.5, 0.5594], ["N", 0.1667, 0.8333, 0.5594], ["N", 0.0, 0.0, 0.5594], ["N", 0.1667, 0.3333, 0.5594], ["N", 0.3333, 0.6667, 0.5594], ["N", 0.3333, 0.1667, 0.5594], ["N", 0.5, 0.5, 0.5594], ["N", 0.6667, 0.8333, 0.5594], ["N", 0.5, 0.0, 0.5594], ["N", 0.6667, 0.3333, 0.5594], ["N", 0.8333, 0.6667, 0.5594], ["N", 0.8333, 0.1667, 0.5594], ["Ga", 0.0, 0.5, 0.5153], ["Ga", 0.1667, 0.8333, 0.5153], ["Ga", 0.0, 0.0, 0.5153], ["Ga", 0.1667, 0.3333, 0.5153], ["Ga", 0.3333, 0.6667, 0.5153], ["Ga", 0.3333, 0.1667, 0.5153], ["Ga", 0.5, 0.5, 0.5153], ["Ga", 0.6667, 0.8333, 0.5153], ["Ga", 0.5, 0.0, 0.5153], ["Ga", 0.6667, 0.3333, 0.5153], ["Ga", 0.8333, 0.6667, 0.5153], ["Ga", 0.8333, 0.1667, 0.5153], ["N", 0.1667, 0.6667, 0.5009], ["N", 0.3333, 1.0, 0.5009], ["N", 0.1667, 0.1667, 0.5009], ["N", 0.3333, 0.5, 0.5009], ["N", 0.5, 0.8333, 0.5009], ["N", 0.5, 0.3333, 0.5009], ["N", 0.6667, 0.6667, 0.5009], ["N", 0.8333, 1.0, 0.5009], ["N", 0.6667, 0.1667, 0.5009], ["N", 0.8333, 0.5, 0.5009], ["N", 0.0, 0.8333, 0.5009], ["N", 1.0, 0.3333, 0.5009], ["Ga", 0.1667, 0.6667, 0.4568], ["Ga", 0.3333, 1.0, 0.4568], ["Ga", 0.1667, 0.1667, 0.4568], ["Ga", 0.3333, 0.5, 0.4568], ["Ga", 0.5, 0.8333, 0.4568], ["Ga", 0.5, 0.3333, 0.4568], ["Ga", 0.6667, 0.6667, 0.4568], ["Ga", 0.8333, 1.0, 0.4568], ["Ga", 0.6667, 0.1667, 0.4568], ["Ga", 0.8333, 0.5, 0.4568], ["Ga", 0.0, 0.8333, 0.4568], ["Ga", 1.0, 0.3333, 0.4568], ["N", 0.0, 0.5, 0.4423], ["N", 0.1667, 0.8333, 0.4423], ["N", 0.0, 0.0, 0.4423], ["N", 0.1667, 0.3333, 0.4423], ["N", 0.3333, 0.6667, 0.4423], ["N", 0.3333, 0.1667, 0.4423], ["N", 0.5, 0.5, 0.4423], ["N", 0.6667, 0.8333, 0.4423], ["N", 0.5, 0.0, 0.4423], ["N", 0.6667, 0.3333, 0.4423], ["N", 0.8333, 0.6667, 0.4423], ["N", 0.8333, 0.1667, 0.4423], ["Ga", 0.0, 0.5, 0.3982], ["Ga", 0.1667, 0.8333, 0.3982], ["Ga", 0.0, 0.0, 0.3982], ["Ga", 0.1667, 0.3333, 0.3982], ["Ga", 0.3333, 0.6667, 0.3982], ["Ga", 0.3333, 0.1667, 0.3982], ["Ga", 0.5, 0.5, 0.3982], ["Ga", 0.6667, 0.8333, 0.3982], ["Ga", 0.5, 0.0, 0.3982], ["Ga", 0.6667, 0.3333, 0.3982], ["Ga", 0.8333, 0.6667, 0.3982], ["Ga", 0.8333, 0.1667, 0.3982], ["N", 0.1667, 0.6667, 0.3838], ["N", 0.3333, 1.0, 0.3838], ["N", 0.1667, 0.1667, 0.3838], ["N", 0.3333, 0.5, 0.3838], ["N", 0.5, 0.8333, 0.3838], ["N", 0.5, 0.3333, 0.3838], ["N", 0.6667, 0.6667, 0.3838], ["N", 0.8333, 1.0, 0.3838], ["N", 0.6667, 0.1667, 0.3838], ["N", 0.8333, 0.5, 0.3838], ["N", 0.0, 0.8333, 0.3838], ["N", 1.0, 0.3333, 0.3838], ["H", 0.3333, 1.0, 0.3608], ["H", 0.1667, 0.1667, 0.3608], ["H", 0.3333, 0.5, 0.3608], ["H", 0.5, 0.8333, 0.3608], ["H", 0.6667, 0.6667, 0.3608], ["H", 0.6667, 0.1667, 0.3608], ["H", 0.8333, 0.5, 0.3608], ["H", 0.0, 0.8333, 0.3608], ["H", 1.0, 0.3333, 0.3608], ["Ga", 0.0024, 0.506, 0.0007], ["Ga", 0.1597, 0.8359, 0.0028], ["Ga", 0.9948, 0.0014, 0.9997], ["Ga", 0.1648, 0.3335, 0.9999], ["Ga", 0.3315, 0.6637, 0.0026], ["Ga", 0.3312, 0.1663, 0.0006], ["Ga", 0.4974, 0.4989, 0.0003], ["Ga", 0.6665, 0.8319, 0.9988], ["Ga", 0.4871, 0.9905, 0.9964], ["Ga", 0.6697, 0.3361, 0.9995], ["Ga", 0.8274, 0.6636, 0.0008], ["Ga", 0.8303, 0.1676, 0.9989], ["N", 0.1678, 0.6721, 0.0156], ["N", 0.3306, 0.0006, 0.0148], ["N", 0.1647, 0.1664, 0.0143], ["N", 0.3311, 0.4968, 0.0153], ["N", 0.4998, 0.8333, 0.0134], ["N", 0.4996, 0.3321, 0.0139], ["N", 0.6619, 0.6642, 0.015], ["N", 0.8302, 0.0013, 0.0141], ["N", 0.6584, 0.1613, 0.0118], ["N", 0.8336, 0.5002, 0.0153], ["N", 0.9917, 0.8339, 0.0149], ["N", 0.9987, 0.336, 0.014], ["Ga", 0.1666, 0.6671, 0.0592], ["Ga", 0.3342, 0.0006, 0.0585], ["Ga", 0.1664, 0.1666, 0.0583], ["Ga", 0.3331, 0.4991, 0.0589], ["Ga", 0.501, 0.8344, 0.0578], ["Ga", 0.5003, 0.3333, 0.0582], ["Ga", 0.6659, 0.6666, 0.0585], ["Ga", 0.8329, 0.0001, 0.058], ["Ga", 0.6651, 0.1654, 0.0571], ["Ga", 0.8334, 0.5, 0.0587], ["Ga", 0.9982, 0.8335, 0.0588], ["Ga", 0.9998, 0.3336, 0.0581], ["N", 0.0, 0.5, 0.073], ["N", 0.1667, 0.8333, 0.073], ["N", 0.0, 0.0, 0.073], ["N", 0.1667, 0.3333, 0.073], ["N", 0.3333, 0.6667, 0.073], ["N", 0.3333, 0.1667, 0.073], ["N", 0.5, 0.5, 0.073], ["N", 0.6667, 0.8333, 0.073], ["N", 0.5, 0.0, 0.073], ["N", 0.6667, 0.3333, 0.073], ["N", 0.8333, 0.6667, 0.073], ["N", 0.8333, 0.1667, 0.073], ["Ga", 0.0, 0.5, 0.1171], ["Ga", 0.1667, 0.8333, 0.1171], ["Ga", 0.0, 0.0, 0.1171], ["Ga", 0.1667, 0.3333, 0.1171], ["Ga", 0.3333, 0.6667, 0.1171], ["Ga", 0.3333, 0.1667, 0.1171], ["Ga", 0.5, 0.5, 0.1171], ["Ga", 0.6667, 0.8333, 0.1171], ["Ga", 0.5, 0.0, 0.1171], ["Ga", 0.6667, 0.3333, 0.1171], ["Ga", 0.8333, 0.6667, 0.1171], ["Ga", 0.8333, 0.1667, 0.1171], ["N", 0.1667, 0.6667, 0.1315], ["N", 0.3333, 1.0, 0.1315], ["N", 0.1667, 0.1667, 0.1315], ["N", 0.3333, 0.5, 0.1315], ["N", 0.5, 0.8333, 0.1315], ["N", 0.5, 0.3333, 0.1315], ["N", 0.6667, 0.6667, 0.1315], ["N", 0.8333, 1.0, 0.1315], ["N", 0.6667, 0.1667, 0.1315], ["N", 0.8333, 0.5, 0.1315], ["N", 0.0, 0.8333, 0.1315], ["N", 1.0, 0.3333, 0.1315], ["Ga", 0.1667, 0.6667, 0.1756], ["Ga", 0.3333, 1.0, 0.1756], ["Ga", 0.1667, 0.1667, 0.1756], ["Ga", 0.3333, 0.5, 0.1756], ["Ga", 0.5, 0.8333, 0.1756], ["Ga", 0.5, 0.3333, 0.1756], ["Ga", 0.6667, 0.6667, 0.1756], ["Ga", 0.8333, 1.0, 0.1756], ["Ga", 0.6667, 0.1667, 0.1756], ["Ga", 0.8333, 0.5, 0.1756], ["Ga", 0.0, 0.8333, 0.1756], ["Ga", 1.0, 0.3333, 0.1756], ["N", 0.0, 0.5, 0.19], ["N", 0.1667, 0.8333, 0.19], ["N", 0.0, 0.0, 0.19], ["N", 0.1667, 0.3333, 0.19], ["N", 0.3333, 0.6667, 0.19], ["N", 0.3333, 0.1667, 0.19], ["N", 0.5, 0.5, 0.19], ["N", 0.6667, 0.8333, 0.19], ["N", 0.5, 0.0, 0.19], ["N", 0.6667, 0.3333, 0.19], ["N", 0.8333, 0.6667, 0.19], ["N", 0.8333, 0.1667, 0.19], ["Ga", 0.0, 0.5, 0.2341], ["Ga", 0.1667, 0.8333, 0.2341], ["Ga", 0.0, 0.0, 0.2341], ["Ga", 0.1667, 0.3333, 0.2341], ["Ga", 0.3333, 0.6667, 0.2341], ["Ga", 0.3333, 0.1667, 0.2341], ["Ga", 0.5, 0.5, 0.2341], ["Ga", 0.6667, 0.8333, 0.2341], ["Ga", 0.5, 0.0, 0.2341], ["Ga", 0.6667, 0.3333, 0.2341], ["Ga", 0.8333, 0.6667, 0.2341], ["Ga", 0.8333, 0.1667, 0.2341], ["N", 0.1667, 0.6667, 0.2486], ["N", 0.3333, 1.0, 0.2486], ["N", 0.1667, 0.1667, 0.2486], ["N", 0.3333, 0.5, 0.2486], ["N", 0.5, 0.8333, 0.2486], ["N", 0.5, 0.3333, 0.2486], ["N", 0.6667, 0.6667, 0.2486], ["N", 0.8333, 1.0, 0.2486], ["N", 0.6667, 0.1667, 0.2486], ["N", 0.8333, 0.5, 0.2486], ["N", 0.0, 0.8333, 0.2486], ["N", 1.0, 0.3333, 0.2486], ["H", 0.3333, 1.0, 0.2716], ["H", 0.1667, 0.1667, 0.2716], ["H", 0.3333, 0.5, 0.2716], ["H", 0.5, 0.8333, 0.2716], ["H", 0.6667, 0.6667, 0.2716], ["H", 0.6667, 0.1667, 0.2716], ["H", 0.8333, 0.5, 0.2716], ["H", 0.0, 0.8333, 0.2716], ["H", 1.0, 0.3333, 0.2716], ["O", 0.3265, 0.6813, 0.9061], ["Zr", 0.0537, 0.7638, 0.8744], ["Zr", 0.3387, 0.4888, 0.7021], ["Zr", 0.8638, 0.5289, 0.9307], ["Zr", 0.7913, 0.5462, 0.7624], ["O", 0.753, 0.6829, 0.7869], ["O", 0.8519, 0.1802, 0.9581], ["O", 0.4627, 0.4384, 0.7291], ["O", 0.1803, 0.8192, 0.6735], ["O", 0.0802, 0.9758, 0.7906], ["O", 0.1347, 0.383, 0.9045], ["O", 0.3111, 0.764, 0.7961], ["O", 0.4352, 0.561, 0.781], ["O", 0.7814, 0.8633, 0.8249], ["O", 0.4782, 0.4784, 0.9585], ["Zr", 0.2137, 0.2707, 0.8713], ["O", 0.9824, 0.0167, 0.6746], ["O", 0.1209, 0.4915, 0.7801], ["Zr", 0.1653, 0.011, 0.9341], ["O", 0.5571, 0.9711, 0.9041], ["O", 0.2208, 0.5453, 0.7289], ["O", 0.6842, 0.8161, 0.9585], ["O", 0.8826, 0.1963, 0.7906], ["Zr", 0.5068, 0.3276, 0.9328], ["Zr", 0.8452, 0.8636, 0.7049], ["O", 0.1497, 0.9063, 0.7251], ["O", 0.9688, 0.5142, 0.6759], ["O", 0.5719, 0.4131, 0.7774], ["O", 0.358, 0.1191, 0.7823], ["Zr", 0.6843, 0.1674, 0.8818], ["Zr", 0.5335, 0.8362, 0.6974], ["O", 0.5964, 0.0847, 0.7891], ["O", 0.5368, 0.1742, 0.9145], ["Be", 0.0689, 0.4647, 0.7441], ["O", 0.1293, 0.8262, 0.8287], ["O", 0.9582, 0.5295, 0.7333], ["Zr", 0.5666, 0.2293, 0.7656], ["O", 0.168, 0.3333, 0.9581], ["Zr", 0.3283, 0.5033, 0.9301], ["O", 0.4162, 0.1547, 0.7286], ["Zr", 0.9348, 0.8071, 0.8128], ["O", 0.303, 0.6326, 0.9616], ["Zr", 0.7296, 0.047, 0.7625], ["O", 0.643, 0.2759, 0.8513], ["O", 0.811, 0.6473, 0.9597], ["Zr", 0.8647, 0.9974, 0.8608], ["Zr", 0.04, 0.4504, 0.8734], ["O", 0.4877, 0.9707, 0.6734], ["Zr", 0.8255, 0.3394, 0.7055], ["O", 0.976, 0.3099, 0.7289], ["Zr", 0.9966, 0.1929, 0.9317], ["O", 0.8573, 0.2033, 0.6759], ["O", 0.3314, 0.1607, 0.9572], ["Zr", 0.7172, 0.7131, 0.9272], ["O", 0.3616, 0.1458, 0.673], ["O", 0.034, 0.1598, 0.8412], ["O", 0.0187, 0.5534, 0.9602], ["O", 0.3099, 0.1992, 0.8479], ["Be", 0.8494, 0.3143, 0.8029], ["O", 0.9891, 0.901, 0.8576], ["O", 0.4923, 0.7485, 0.8421], ["O", 0.1976, 0.4184, 0.8458], ["Zr", 0.0104, 0.6945, 0.7025], ["Zr", 0.3319, 0.9736, 0.7021], ["O", 0.3983, 0.9922, 0.8395], ["Zr", 0.5047, 0.9225, 0.819], ["O", 0.8983, 0.7141, 0.907], ["O", 0.7164, 0.9299, 0.7247], ["O", 0.6888, 0.8277, 0.6724], ["O", 0.5808, 0.8465, 0.7819], ["Zr", 0.1847, 0.1002, 0.7517], ["O", 0.6629, 0.4867, 0.9072], ["Zr", 0.366, 0.6852, 0.7593], ["O", 0.9573, 0.4002, 0.829], ["Zr", 0.0906, 0.3073, 0.8062], ["O", 0.426, 0.9418, 0.9563], ["O", 0.4707, 0.455, 0.6715], ["O", 0.8606, 0.7121, 0.7293], ["O", 0.8746, 0.1657, 0.8914], ["Zr", 0.2157, 0.7307, 0.9371], ["Be", 0.4991, 0.0279, 0.9283], ["O", 0.2088, 0.8931, 0.9051], ["O", 0.5203, 0.6295, 0.9095], ["O", 0.879, 0.7197, 0.6738], ["Zr", 0.6988, 0.4701, 0.8612], ["O", 0.5874, 0.5427, 0.8424], ["Zr", 0.5066, 0.3237, 0.6983], ["O", 0.9736, 0.6627, 0.7867], ["O", 0.3818, 0.6624, 0.6726], ["O", 0.4866, 0.675, 0.7249], ["O", 0.1435, 0.848, 0.9612], ["O", 0.167, 0.3601, 0.6725], ["Zr", 0.03, 0.1976, 0.701], ["O", 0.8378, 0.3881, 0.8929], ["O", 0.7733, 0.3685, 0.7838], ["O", 0.6848, 0.1619, 0.735], ["Zr", 0.5238, 0.7906, 0.8867], ["O", 0.8828, 0.6194, 0.8457], ["O", 0.7393, 0.8557, 0.8937], ["Zr", 0.5939, 0.6768, 0.8117], ["O", 0.0936, 0.1061, 0.9028], ["O", 0.2194, 0.2514, 0.7177], ["Be", 0.4747, 0.4605, 0.7634], ["O", 0.0118, 0.026, 0.9575], ["O", 0.6813, 0.3881, 0.7279], ["Zr", 0.108, 0.6313, 0.8105], ["O", 0.3993, 0.8595, 0.7286], ["O", 0.1433, 0.6401, 0.8555], ["O", 0.6683, 0.3267, 0.6733], ["O", 0.9805, 0.0344, 0.7332], ["O", 0.6841, 0.3669, 0.9581], ["O", 0.3597, 0.3476, 0.9066], ["Zr", 0.2635, 0.0408, 0.8211], ["O", 0.6784, 0.0218, 0.8503], ["O", 0.1917, 0.2514, 0.7794], ["O", 0.057, 0.6103, 0.9065]]}, "definitions": "The barrier for holes is the channel's valence edge less the insulator's, and that for electrons is the insulator's conduction edge less the channel's. By our own rule, the glass's valence edge passes over one filled level for every 20 anions, which in oxides usually puts it 0.2 to 0.7 eV under the highest, and with nitrogen can put it further. Its conduction edge passes over up to as many empty levels that are spread over fewer than ten atoms.", "run_times": ["r²SCAN and HSE06 on the channel's crystal (4 atoms): 11 s on 16 vCPUs (Intel Xeon).", "melt, quench and vibrations of the glass with PET-MAD, 6 runs (104 atoms): 882 to 2,017 s each on 4 vCPUs (AMD EPYC, Intel Xeon).", "r²SCAN relaxation of the glass in the DFT code, 6 runs (104 atoms): 118 to 495 s each on 16 vCPUs (AMD EPYC, Intel Xeon).", "levels of the glass in the DFT code, once with HSE06 and twice with dielectric-dependent PBE0, 6 runs (104 atoms): 211 to 685 s each on 16 vCPUs (AMD EPYC, Intel Xeon).", "melt and quench of the insulator on the channel with PET-MAD, 10 runs (284 atoms): 765 to 1,782 s each on 16 vCPUs (AMD EPYC, Intel Xeon).", "r²SCAN relaxation of the stack in the DFT code, 10 runs (374 atoms): 392 to 800 s each on 16 vCPUs (AMD EPYC, Intel Xeon)."]}